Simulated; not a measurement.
{"formula": "YRu2Sb2", "space_group": "I4/mmm", "property": "Mössbauer parameters", "of": {"nucleus": "121Sb"}, "method": {"name": "r²SCAN", "program": "dft", "known_error": "In our tests its isomer shifts missed 16 measured ones by 0.5 mm/s on average, and its quadrupole couplings missed 83 measured ones of various elements, three of them Sb's, by 10% in the median."}, "notes": ["The parameters are for atoms at rest. Velocities are for the γ ray of 37.13 keV. The coupling is eQVzz, for the ground level's tabulated quadrupole moment Q of −543 mb (Stone, IAEA, INDC(NDS)-0833, 2021).", "The isomer shift is against InSb, from the density at the nucleus by a straight line that is fitted to the measured shifts of 16 sites. In our tests that line put InSb itself at +0.47 mm/s, and not at zero. How well it ranks similar crystals hasn't been tested.", "Spin–orbit coupling is left out, which can move the gradients at and beside Sb. In our tests it moved some heavy elements' by next to nothing, and Bi's in Bi₂Se₃ by over half."], "structure": {"cell": {"a": 4.389, "c": 10.887}, "sites": [["Y", "2a", 0, 0, 0], ["Ru", "4d", 0, 0.5, 0.25], ["Sb", "4e", 0, 0, 0.3702]], "relaxed_in": "r²SCAN", "starting_structure": "a guess, made by putting other elements into a known structure and scaling its cell"}, "values": {"sites": {"Sb": {"isomer_shift_mm_per_s": 2.24, "quadrupole_coupling_mm_per_s": -6.06, "Vzz_1e21_V_per_m2": 13.8, "asymmetry": 0, "Vzz_axis": "along c (towards a neighbouring Sb)"}}}, "ground_state": {"method": "r²SCAN", "program": "dft", "energy_above_hull_meV_per_atom": 180, "magnetic_order": "none"}, "notes_on_the_results": {"notes": ["By Löwdin's projections, Sb's valence shell holds 1.46 s and 3.40 p electrons, of which the p orbital along the axis of Vzz holds 1.03 electrons, and the two across it 1.18 each on average. These counts move charge from anions to cations, so they compare only between sites with like neighbours, and to about 0.03 electron. In our tests an imbalance of under 0.2 electron followed the gradient poorly. In a few test crystals an s electron was worth about −19 mm/s of shift, and a p electron +1."]}, "run_times": {"this_property": ["r²SCAN single point with electric field gradients, 2 runs (5 atoms): 16 s (1,944 k-points) and 32 s (4,000 k-points) on 4 vCPUs (AMD EPYC).", "r²SCAN single point (5 atoms, 864 k-points): 14 s on 4 vCPUs (AMD EPYC).", "Together these used 4.1 vCPU-minutes."]}}